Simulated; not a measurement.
{"formula": "YBiF6", "space_group": "Fm-3m", "property": "Bader charges", "method": {"name": "r²SCAN, with Bader's analysis of the density", "program": "our DFT code", "known_error": "In our tests on over 100 crystals, our DFT code's and VASP's mean charges of an element differed by 0.01 e in the median, and by about 0.3 e at most, in perchlorates, where our DFT code's match a calculation with all the electrons."}, "notes": ["A Bader charge is not an oxidation state: in a salt it's usually smaller, and in an alloy it also counts how the atoms share the space.", "Our own script averages the atoms' charges, and gives any maximum of the density on a bond between two like atoms of a non-metal or metalloid to those atoms.", "The values leave out spin–orbit coupling.", "The remaining notes are on the crystal's structure and ground state.", "Without spin–orbit coupling, the gap in r²SCAN of a compound of Pb, Bi or Po can be far wider than the real one, as it is in PbTe and Bi₂Te₃.", "With spin–orbit coupling a gap in r²SCAN is usually too narrow, so it needn't be nearer the real one than the gap without."], "structure": {"cell": {"a": 8.882}, "sites": [["Y", "4a", 0, 0, 0], ["Bi", "4b", 0.5, 0.5, 0.5], ["F", "24e", 0.245, 0, 0]], "relaxed_in": "r²SCAN", "starting_structure": "a calculated one from the Alexandria database"}, "values": {"mean_charges_e": {"Y": 2.42, "Bi": 2.32, "F": -0.79}, "mean_basin_volumes_Å3": {"Y": 12.6, "Bi": 17.8, "F": 18.4}}, "ground_state": {"method": "r²SCAN", "program": "our DFT code", "energy_above_hull_meV_per_atom": 117, "magnetic_order": "none"}, "notes_on_the_results": {"notes": ["The basins leave out 20% of the cell, where the density is under 0.001 electrons per bohr³.", "The remaining notes are on the crystal's structure and ground state.", "The crystal's relaxation began in space group R-3 with 8 atoms in the primitive cell, and ended within 0.03 Å of the higher symmetry of space group Fm-3m."]}, "run_times": {"this_property": ["Our DFT code, r²SCAN single point with Bader charges (8 atoms, 6×6×6 k-mesh): 8 s on 4 vCPUs (AMD EPYC)."]}}